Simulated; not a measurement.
{"property": "capture of carriers at a defect's level", "host": "β-Si₃N₄", "formula": "Si3N4", "space_group": "P6_3/m", "defect": "P on a site of Si", "symbol": "P_Si", "level": "(-2/-3)", "series": ["Capture at the levels of P_Si in β-Si₃N₄", "Capture at the (-2/-3) level of P_Si in β-Si₃N₄, alone and with a neighbouring defect", "Capture at the (-2/-3) level of defects on a site of Si in β-Si₃N₄", "Capture at the (-2/-3) level of P on a cation's site, in several hosts"], "method": "Every value is calculated by DFT, and not measured, in our plane-wave PAW DFT code. Each is under its method's name: the screened hybrid HSE06; DD-r²SCAN, which is r²SCAN with a share of 1/ε∞ = 0.248 of unscreened exact exchange; the middle-range hybrid HISS; or plain r²SCAN, whose gap is too narrow. The cell has 168 sites, on r²SCAN's lattice, with one mean-value k-point and smooth cutoffs centred on 480 eV (HSE06 and HISS) and 510 eV (DD-r²SCAN and r²SCAN). Each charge's start came from a search of many sites, shapes and spins in r²SCAN and HSE06, on an earlier build. HSE06 relaxed those starts. To find two states that a downhill path joins, one charge's structure is then given the other charge and relaxed. Each method relaxed both states at those spins, and followed each along the line through the minima, with closed shells kept unpolarised. Lower electronic states were searched for at both minima's structures, and not at the other points. The points take a looser SCF tolerance than the default, which moved a test's energy by under 0.2 meV. Where the carrier leaves its orbital on the defect, the difference of the two curves is extended as a straight line. Levels have Kumagai and Oba's correction (Phys. Rev. B 89, 195205), and count from that method's own band edges. The ions beyond the cell are added, as a second vibration that a point charge displaces, to the relaxation energies, Huang–Rhys factors, light, barriers and cross-sections. Cross-sections follow Alkauskas, Yan and Van de Walle (Phys. Rev. B 90, 075202), on each method's anharmonic curves. All take HSE06's electron–phonon coupling with the bands within 26 meV of the edge, uncorrected for the cell's charge, and a point charge's Sommerfeld factor at HSE06's harmonic mean mass. That analysis is by our own code. There is no spin–orbit coupling, dispersion term, vibrational entropy or narrowing of the gap by vibrations.", "lab_check": {"result": "This kind missed most of the marks that were set before it was compared with measurements. Only its levels passed. The figures are HSE06's, mostly for Si, Ge and GaN, and no gate oxide or silicon nitride was checked.", "levels": "Passed in HSE06 and DD-r²SCAN, and missed in the other two. 55 of 57 were found, and missed by 0.13 eV on average (10% of the gap), and by up to 0.67. DD-r²SCAN's missed by 0.13, HISS's by 0.18 and r²SCAN's by 0.28. Differences within a host missed by 0.14 eV, which is 90% of their mean size, though those over 0.2 eV had the right sign in 93% of pairs. The only three in oxides (Ga₂O₃ and ZnO) were all about 0.4 eV too shallow (34 to 71% of their depth). HSE06's gaps of GaN and AlN are 8% too narrow, and the other hybrids' 5 to 16% too wide. Oxides' gaps may be further off.", "relaxation_energies": "Missed. 20 were too large by 0.17 eV on average (53% of the measured mean), as an offset and not a factor, and the other hybrids' were larger still. In GaN about 0.07 eV of that comes from how the measured ones are defined. Changes within a host were good to 28%, and those over 0.1 eV had the right sign in 96% of pairs. Ten phonon energies were 37% too low, largely as they leave out the ions beyond the cell.", "light": "Missed. All 16 energies were too low, by 0.45 eV on average (17%; DD-r²SCAN's missed by 12% and HISS's by 11%) and by up to 1.3 in ZnO, though changes over 0.2 eV within a host all had the right sign. Ten widths in GaN were within 11% on average, but their order was unreliable.", "cross_sections": "Missed badly. 30 of 44 got a value. The 16 that release under three times their relaxation energy were off by a median factor of 10, and by up to 10⁵. The other 14 were off by a median factor of about 6,000, and by up to 10¹⁰ or more, nearly all too low, as were all 7 at attractive centres.", "barriers": "Missed. The cross-sections' own had a value for only 11, which missed by 0.02 eV on average, or as much as their size. Of the 16 classical barriers on the curves, 8 were under 0.1 eV, and the rest were 0.12 to 2.3 eV. So a high barrier or a small cross-section here doesn't show that the real capture is slow."}, "known_error": "A random sample, of 69 levels of 25 defects, was repeated in HSE06 in a cell about twice as large, at one k-point. In gaps over 2 eV the levels moved by 0.3% of the gap on average, the relaxation energies by 1.5% of their mean and the barriers by 5% of theirs. In narrower gaps those were 1.3%, 7% and 27%, the last mostly in a few cases. Cross-sections typically moved under twofold, but at worst by over 10⁵ (in Ge). By the later, fuller set of those repeats, about one in nine distances between the minima, and one in seven Huang–Rhys factors, moved by 10% or more. Searching 26 crossings in all coordinates changed their barriers by about 20% of their mean, and lowered 5 by over 0.1 eV. In a small cell, VASP's HSE06 repeated 172 sums of the two relaxation energies to 0.3% of their mean in the wider gaps, and to 0.5% in the narrower. In one more it ended in another electronic state, and was 55% higher. A barrier that rests on an extended curve is rough. Searching 61 defects again, with three times the random moves, found a lower state at 7 of their 183 stable charges (4%).", "definitions": "Q is the mass-weighted distance along the straight line from the higher charge's minimum (x = 0) to the lower's (x = 1). A charge's relaxation energy is its energy at the other's structure above its own minimum. Its phonon energy is from the cell's curvature along Q about that minimum, and its Huang–Rhys factor counts the phonons in its relaxation. A barrier on the curves is the least classical energy at which the two states meet, with the carrier at its band's edge. Tunnelling or a crossing off the line can make a real activation energy far lower, and a repulsive centre's field adds to it. Marcus's is (released − λ)²/4λ, for the mean relaxation energy λ, where the two are within twofold. A capture is inverted if it releases more than the final charge's relaxation energy. Light's energies are vertical ones, between the level and that band's edge. They're given where they lie in the gap and both charges keep the carrier on the defect, and don't show that it glows. A width is at half height, for a Gaussian. It takes one vibration along the line for all those in the cell, and so is narrower than they would give wherever soft and stiff ones both take part. A cross-section is for direct capture by many phonons alone, into one final structure, and is the coefficient over √(3kT/m), with the density-of-states mass. It leaves out capture through excited or hydrogen-like states, other vibrations, Auger capture and light, so a real one can be far larger. The carrier is taken to be in its band, though many oxides trap holes by themselves. A host's atom between the sites, with an empty site beside it, has sometimes just swung aside by about 1 Å, with its bonds whole. A small v is a vacancy.", "notes_with_values_in_HSE06_unless_they_name_another_method": ["Some of these results are doubtful; see the notes after them."], "band_gap_eV": {"HSE06": 5.77, "DD-r²SCAN": 6.95, "HISS": 6.62, "r²SCAN": 4.99}, "level_above_valence_band_eV": {"HSE06": 4.68, "DD-r²SCAN": 5.32, "HISS": 5.28, "r²SCAN": 4.08}, "distance_between_the_minima_u½Å": {"HSE06": 2.18, "DD-r²SCAN": 2.16, "HISS": 2.19, "r²SCAN": 2.14}, "longest_move_of_an_atom_Å": {"HSE06": 0.27, "DD-r²SCAN": 0.27, "HISS": 0.27, "r²SCAN": 0.27}, "part_of_each_relaxation_energy_from_ions_beyond_the_cell_eV": 0.21, "states": [{"charge": -2, "net_spin_μB": 1, "structure_in_HSE06": "One P lies between the sites, with 2 N at 1.73 to 1.75 Å. A 4-fold site of Si is empty, 1.66 Å from the P.", "relaxation_energy_eV": {"HSE06": 1.34, "DD-r²SCAN": 1.39, "HISS": 1.45, "r²SCAN": 1.29}, "phonon_energy_meV": {"HSE06": 44, "DD-r²SCAN": 46, "HISS": 46, "r²SCAN": 44}, "Huang_Rhys_factor": {"HSE06": 27.0, "DD-r²SCAN": 28.0, "HISS": 28.0, "r²SCAN": 26.0}}, {"charge": -3, "net_spin_μB": 0, "structure_in_HSE06": "One P lies between the sites, with 2 N at 1.78 Å and 1 Si at 2.23 Å. A 4-fold site of Si is empty, 1.81 Å from the P.", "relaxation_energy_eV": {"HSE06": 1.3, "DD-r²SCAN": 1.34, "HISS": 1.34, "r²SCAN": 1.27}, "phonon_energy_meV": {"HSE06": 52, "DD-r²SCAN": 54, "HISS": 54, "r²SCAN": 52}, "Huang_Rhys_factor": {"HSE06": 23.0, "DD-r²SCAN": 23.0, "HISS": 23.0, "r²SCAN": 22.0}}], "electron_capture": {"reaction": "P_Si(-2) + e⁻ → P_Si(-3)", "centre": "repulsive", "energy_released_eV": {"HSE06": 1.09, "DD-r²SCAN": 1.63, "HISS": 1.35, "r²SCAN": 0.91}, "barrier_on_the_curves_eV": {"HSE06": 0.01, "DD-r²SCAN": 0.02, "HISS": 0.0, "r²SCAN": 0.03}, "Marcus's_barrier_eV": {"HSE06": 0.01, "DD-r²SCAN": 0.01, "HISS": 0.0, "r²SCAN": 0.03}, "emitted_light_eV": {"DD-r²SCAN": 0.29}, "absorbed_light_that_frees_the_carrier_eV": {"HSE06": 2.43, "DD-r²SCAN": 3.02, "HISS": 2.79, "r²SCAN": 2.2}, "doubts_on_the_cross_section": "A point charge overstates the repulsion of so heavy or weakly screened a carrier.", "direct_multiphonon_cross_section_at_300_K_cm²": {"HSE06": 2.3e-20, "DD-r²SCAN": 2.1e-20, "HISS": 3.4e-20, "r²SCAN": 1.2e-20}, "its_range_among_the_hybrids_in_decades": 0.2, "in_HSE06": {"coupling_eV_per_u½Å": 0.019, "coupling_taken_at": "P_Si(-3)", "Sommerfeld_factor_at_300_K": 1.1e-05, "coefficient_at_300_K_cm³_per_s": 3.2e-13, "cross_section_cm²": {"150 K": 8.1e-22, "450 K": 1.1e-19}, "its_activation_energy_near_300_K_eV": 0.11}}, "hole_capture": {"reaction": "P_Si(-3) + h⁺ → P_Si(-2)", "centre": "attractive", "energy_released_eV": {"HSE06": 4.68, "DD-r²SCAN": 5.32, "HISS": 5.28, "r²SCAN": 4.08}, "barrier_rests_on_an_extended_curve_in": "HSE06, DD-r²SCAN and HISS", "barrier_on_the_curves_eV": {"HSE06": "over 2.5", "DD-r²SCAN": "over 2.5", "HISS": "over 2.5", "r²SCAN": "not found, as too few points count"}, "Marcus's_barrier_eV": {"HSE06": 2.14, "DD-r²SCAN": "over 2.5", "HISS": "over 2.5", "r²SCAN": 1.54}, "emitted_light_eV": {"HSE06": 3.34, "DD-r²SCAN": 3.93, "HISS": 3.83, "r²SCAN": 2.79}, "its_width_at_0_K_eV": {"HSE06": 0.64, "DD-r²SCAN": 0.66, "HISS": 0.68, "r²SCAN": 0.63}, "absorbed_light_that_frees_the_carrier_eV": {"DD-r²SCAN": 6.66, "HISS": 6.62}, "doubts_on_the_cross_section": "In HSE06 the capture releases over three times its relaxation energy, where one vibration gives far too little, and other routes usually take over. An attractive centre often captures much faster through its hydrogen-like states.", "direct_multiphonon_cross_section_at_300_K_cm²": {"HSE06": "under 1e-24", "DD-r²SCAN": "under 1e-24", "HISS": "under 1e-24"}, "in_HSE06": {"coupling_eV_per_u½Å": 0.087, "coupling_taken_at": "P_Si(-2)", "Sommerfeld_factor_at_300_K": 62.0}}, "agreement_between_methods": {"the_level_lies": {"in the gap's upper half": "HSE06, DD-r²SCAN, HISS and r²SCAN"}, "the_lower_barrier_on_the_curves_is": {"the electron's": "HSE06, DD-r²SCAN and HISS"}, "the_electron's_capture_is": {"not inverted": "HSE06 and r²SCAN", "inverted": "DD-r²SCAN and HISS"}, "the_hole's_capture_is": {"inverted": "HSE06, DD-r²SCAN, HISS and r²SCAN"}, "range_of_λ_among_the_hybrids_as_percent_of_its_mean": 6}, "atoms_in_HSE06": {"orbital_that_takes_the_carrier": "By Löwdin's projections at x = 0.5 and one k-point, which can make like atoms differ, it has 59% on P1 (mostly p), 7% on N4 (mostly p) and 6% on Si1 (mostly p), and 2% on the half of the atoms that is furthest from the defect.", "bonds_and_near_distances_that_change_most_Å_from_-2_to_-3": ["Si1–P1 2.591 → 2.226", "Si1–N7 1.722 → 1.815", "N1–P1 1.731 → 1.784", "Si2–N1 1.722 → 1.677", "Si1–N5 1.745 → 1.778", "N6–Si1 1.740 → 1.773"], "columns": "atom | place at x = 0, in Å from the defect's middle | move to x = 1, in Å | moments at x = 0 and 1, in μB | Bader charges likewise", "nearest_atoms": ["P1 | -0.75 0.31 0.16 | -0.12 -0.09 0.23 | 0.50 0.00 | 1.34 0.66", "N1 | -0.71 -1.39 -0.13 | 0.04 -0.05 -0.08 | 0.06 0.00 | -2.33 -2.26", "N2 | 0.53 0.70 1.30 | 0.02 -0.01 0.04 | 0.06 0.00 | -2.27 -2.27", "N3 | 2.23 -1.42 -0.14 | 0.01 -0.01 0.00 | 0.00 0.00 | -2.30 -2.30", "N4 | 0.76 0.75 -1.72 | 0.11 0.02 -0.06 | 0.09 0.00 | -2.23 -2.29", "Si1 | -1.50 -1.88 1.32 | 0.04 0.17 -0.01 | 0.06 0.00 | 3.18 3.13", "Si2 | -1.45 -1.85 -1.62 | 0.01 0.01 -0.02 | 0.02 0.00 | 3.18 3.18", "N5 | -3.12 -1.22 1.31 | -0.08 -0.08 0.00 | 0.03 0.00 | -2.40 -2.39", "N6 | -0.66 -1.37 2.75 | 0.06 -0.05 0.07 | 0.01 0.00 | -2.40 -2.39", "N7 | -1.69 -3.60 1.31 | 0.01 0.08 0.01 | 0.00 0.00 | -2.40 -2.38"]}, "curves_in_HSE06": {"columns": "x | Q in u½Å | the cell's energy in eV above its own minimum, of P_Si(-2) | of P_Si(-3). Brackets mark a point that the curve leaves out, as one charge's electrons are changing their state there or before it, and a dash one that wasn't obtained.", "points": ["-1.47 | -3.22 | 2.551 | –", "-1.08 | -2.36 | 1.395 | (3.751)", "-0.72 | -1.57 | 0.610 | 2.738", "-0.36 | -0.78 | 0.146 | 1.838", "0.00 | 0.00 | 0.000 | 1.092", "0.25 | 0.55 | 0.069 | 0.661", "0.50 | 1.09 | 0.277 | 0.319", "0.75 | 1.64 | 0.627 | 0.087", "1.00 | 2.18 | 1.135 | 0.000", "1.32 | 2.89 | 2.070 | 0.182", "1.58 | 3.44 | 3.056 | 0.634", "1.83 | 3.99 | (4.196) | 1.435", "2.07 | 4.52 | – | 2.639"]}, "host_crystal": {"primitive_cell_Å": ["0.0000 0.0000 -2.9061", "3.8027 -6.5865 0.0000", "-7.6055 0.0000 0.0000"], "supercell_matrix": [[0, 2, 1], [0, 1, -1], [-4, -1, 0]], "nearest_image_Å": 13.2, "means_over_directions_in_r²SCAN": {"optical_permittivity": 4.02, "static_permittivity": 7.75, "mean_longitudinal_optical_phonon_meV": 130}, "masses_of_one_band_and_valley_in_HSE06": {"electron": {"density_of_states": 0.71, "harmonic_mean": 0.47}, "hole": {"density_of_states": 1.0, "harmonic_mean": 0.96}}}, "notes_on_the_results": {"notes_with_values_in_HSE06_unless_they_name_another_method": ["In P_Si(-2), P has left its site.", "P_Si(-2) is never the lowest charge (a negative U), by at least 0.29 eV: -1 and -3 are equal at 4.97 eV from the valence band's edge.", "In P_Si(-3), P has left its site."]}, "run_times": ["HSE06 relaxation and search for lower electronic states in our DFT code, 3 runs (168 atoms): 17 to 21 s each on one H100.", "HSE06 in our DFT code: both charges' relaxations, the points of both curves, and the searches for lower electronic states (168 atoms): 189 s on one H100.", "HSE06 relaxation of the perfect supercell, and band edges in the primitive cell, in our DFT code (168 atoms): 27 s on one H200.", "HSE06 electron–phonon couplings with the band edges in our DFT code (168 atoms): 98 s on one H100.", "DD-r²SCAN in our DFT code: both charges' relaxations, the points of both curves, and the searches for lower electronic states (168 atoms): 162 s on one H100.", "DD-r²SCAN relaxation of the perfect supercell, and band edges in the primitive cell, in our DFT code (168 atoms): 17 s on one H200.", "HISS in our DFT code: both charges' relaxations, the points of both curves, and the searches for lower electronic states (168 atoms): 187 s on one H100.", "HISS relaxation of the perfect supercell, and band edges in the primitive cell, in our DFT code (168 atoms): 37 s on one H200.", "r²SCAN in our DFT code: both charges' relaxations, the points of both curves, and the searches for lower electronic states (168 atoms): 554 s on 32 vCPUs (AMD EPYC 9755).", "r²SCAN relaxation of the perfect supercell, and band edges in the primitive cell, in our DFT code (168 atoms): 12 s on 32 vCPUs (AMD EPYC)."]}